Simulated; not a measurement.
{"formula": "MoCoNi4", "space_group": "C2/m", "property": "electric field gradients and quadrupole couplings", "method": {"name": "r²SCAN", "program": "our DFT code", "known_error": "In our tests on 74 crystals, none a known magnet or with a U, 83 quadrupole couplings lay typically 10% from the measured ones, but small ones can be far off, and in four salts with nearly degenerate d orbitals Fe's Mössbauer splittings were mostly 1.6 to 3 times too large."}, "notes": ["The gradients are for atoms at rest. Vzz is the tensor's principal value of largest size. A coupling is the size of eQVzz/h, for the isotope's tabulated quadrupole moment Q (Stone, IAEA, INDC(NDS)-0833, 2021). A site's number counts its element's sites in the structure's order.", "The gradients are those of the magnetic state, whose order, uneven filling of the orbitals or slight distortion can give a site a gradient or an asymmetry that the structure's symmetry forbids. Where it makes a site's atoms differ, the largest is given. An NQR line leaves out the hyperfine field of that order, which would split it.", "The remaining notes are on the crystal's structure and ground state.", "r²SCAN puts the magnetic metals Cr, Fe and Co too low in energy beside many of their compounds, so one that has been made can seem unstable, most of all where that element is among its competing phases.", "r²SCAN can give a metal moments that are too large, or that the real one lacks, and can choose the wrong order."], "caution": "Some of these results are doubtful; see the notes after them.", "values": {"sites": {"Mo": {"Vzz_1e21_V_per_m2": 3.52, "asymmetry": 0.95, "isotope": "95Mo", "quadrupole_coupling_size_MHz": 1.87, "highest_NQR_line_MHz": 0.499}, "Co": {"Vzz_1e21_V_per_m2": 2.26, "asymmetry": 0.79, "Vzz_axis": "along b (towards a neighbouring Ni)", "isotope": "59Co", "quadrupole_coupling_size_MHz": 22.9, "highest_NQR_line_MHz": 4.59}, "Ni1": {"Vzz_1e21_V_per_m2": -1.59, "asymmetry": 0.15, "isotope": "61Ni", "quadrupole_coupling_size_MHz": 6.24, "highest_NQR_line_MHz": 3.13}, "Ni2": {"Vzz_1e21_V_per_m2": -1.19, "asymmetry": 0.0, "isotope": "61Ni", "quadrupole_coupling_size_MHz": 4.68, "highest_NQR_line_MHz": 2.34}}}, "structure": {"cell": {"a": 4.37, "b": 7.502, "c": 4.382, "beta": 109.25}, "sites": [["Mo", "2a", 0, 0, 0], ["Co", "2d", 0, 0.5, 0.5], ["Ni", "4g", 0, 0.335, 0], ["Ni", "4h", 0, 0.1685, 0.5]], "relaxed_in": "r²SCAN", "starting_structure": "a calculated one from the Alexandria database"}, "ground_state": {"method": "r²SCAN", "program": "our DFT code", "energy_above_hull_meV_per_atom": 63, "magnetic_order": "ferromagnetic"}, "notes_on_the_results": {"notes": ["By Löwdin's projections, Co's d orbitals hold 7.68 electrons, and dxy + dx²−y² − (dxz + dyz)/2 − dz² is +0.09, with z along the axis of Vzz. These counts move charge from anions to cations, so they compare only between sites with like neighbours, and to about 0.03 electron. A positive imbalance makes Vzz more positive, but uneven p orbitals, which aren't counted, often outweigh it.", "The gradient at Ni1 and Ni2 is less sure than the known error says. In our repeats of gradients over 0.3 × 10²¹ V/m² that passed our other checks, our DFT code's and VASP's sizes differed by over a quarter at 17 of 48 sites of Ni and 12 of 44 of Ir, against 4% of all others.", "At Mo, Ni1 and Ni2, a coarser mesh of k-points may change the gradient by up to a quarter, or by 0.04 × 10²¹ V/m² where it is small.", "Where the asymmetry is near 1, Vzz's sign and axis say little."]}, "run_times": {"this_property": ["Our DFT code, r²SCAN single point with electric field gradients, 2 runs (6 atoms, spin-polarised): 75 s (2,592 k-points) and 2.9 min (6,498 k-points) on 16 vCPUs (AMD EPYC).", "Our DFT code, r²SCAN single point (6 atoms, 1,452 k-points, spin-polarised): 50 s on 16 vCPUs (AMD EPYC).", "Together these used 80 vCPU-minutes."]}}